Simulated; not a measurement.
{"series": "Exchange of hydroxide, oxide or water for HSO₄⁻, and a proton, to give Sn(IV) with n × sulfate, at a net charge of 0", "what_changes": "the number of ligands, n", "about": "These values are gathered from the members' own records, and the series may have further members that aren't given here. A pair of members is compared in the methods that have both. The methods disagree on it if two put it in opposite orders, each by more than any stated margin, and it's otherwise too close to tell if one is within that margin. Signs are counted likewise. A percentage is null where the mean size is within the margin. Agreement between methods doesn't show that they're right.", "quantities": [{"quantity": "log₁₀ K of exchange, with 12 outer waters", "methods_and_checks": ["Single points in def2-TZVPD and SMD water, with any CCSD(T) in a local approximation (DLPNO) and near its basis limit, on B3LYP-D4's structures and vibrations of the lowest forms that a learned potential proposed, at 25 °C. Any CCSD(T) has ωB97M-V's outer waters. All methods share their arrangements, which scatter by about 6 kJ/mol a solute, so small differences between members may be chance. We found too few measured constants of this sort to check it. As a rough guide, this is the check of our binding constants. Against 553 binding constants that were measured, or follow from measured constants, ωB97M-V's values with 12 outer waters were 2.5 powers of ten off on average (50% of their mean size), with a mean error of +1.8."], "members": [{"member": "n = 1", "note": "[Sn(OH)₄(H₂O)₂] + HSO₄⁻ + H⁺ ⇌ [Sn(SO₄)(OH)₂(H₂O)₃] + H₂O.", "ωB97M-V": 4.8, "PBE0-D3(BJ)": 4.0, "r²SCAN-D4": 2.4, "CCSD(T)": 5.3}, {"member": "n = 2", "note": "[Sn(SO₄)(OH)₂(H₂O)₃] + HSO₄⁻ + H⁺ ⇌ [Sn(HSO₄)(SO₄)(OH)(H₂O)₃] + H₂O.", "ωB97M-V": -2.9, "PBE0-D3(BJ)": -3.5, "r²SCAN-D4": -4.6}], "agreement": {"margin": 0.5, "all methods": {"on_each_member's_sign": {"agree": 2, "disagree": 0}, "on_each_pair's_order": {"agree": 1, "disagree": 0}}, "PBE0-D3(BJ) against ωB97M-V": {"on_each_member's_sign": {"agree": 2, "disagree": 0}, "on_each_pair's_order": {"agree": 1, "disagree": 0}, "mean_difference": -0.7, "mean_absolute_difference_as_percent_of_the_mean_size": 18.2, "mean_absolute_difference_in_changes_between_members_as_percent_of_their_mean_size": 2.6}, "r²SCAN-D4 against ωB97M-V": {"on_each_member's_sign": {"agree": 2, "disagree": 0}, "on_each_pair's_order": {"agree": 1, "disagree": 0}, "mean_difference": -2.05, "mean_absolute_difference_as_percent_of_the_mean_size": 53.2, "mean_absolute_difference_in_changes_between_members_as_percent_of_their_mean_size": 9.1}}}, {"quantity": "log₁₀ K of exchange, with no outer waters", "methods_and_checks": ["Single points in def2-TZVPD and SMD water, with any CCSD(T) in a local approximation (DLPNO) and near its basis limit, on B3LYP-D4's structures and vibrations of the lowest forms that a learned potential proposed, at 25 °C. Each species' form was chosen by ωB97M-V, allowing for outer waters, and so needn't be its lowest without them, or in another method. We found too few measured constants of this sort to check it. As a rough guide, this is the check of our binding constants. Against 553 binding constants that were measured, or follow from measured constants, ωB97M-V's values with no outer waters were 9.3 powers of ten off on average (185% of their mean size), with a mean error of +9.3."], "members": [{"member": "n = 1", "note": "[Sn(OH)₄(H₂O)₂] + HSO₄⁻ + H⁺ ⇌ [Sn(SO₄)(OH)₂(H₂O)₃] + H₂O.", "ωB97M-V": 2.6, "PBE0-D3(BJ)": 6.2, "r²SCAN-D4": 4.7, "LC-ωPBE-D3(BJ)": 6.0, "CCSD(T)": 4.7}, {"member": "n = 2", "note": "[Sn(SO₄)(OH)₂(H₂O)₃] + HSO₄⁻ + H⁺ ⇌ [Sn(HSO₄)(SO₄)(OH)(H₂O)₃] + H₂O.", "ωB97M-V": -4.8, "PBE0-D3(BJ)": -1.6, "r²SCAN-D4": -3.1, "LC-ωPBE-D3(BJ)": -1.5}], "agreement": {"margin": 0.5, "all methods": {"on_each_member's_sign": {"agree": 2, "disagree": 0}, "on_each_pair's_order": {"agree": 1, "disagree": 0}}, "PBE0-D3(BJ) against ωB97M-V": {"on_each_member's_sign": {"agree": 2, "disagree": 0}, "on_each_pair's_order": {"agree": 1, "disagree": 0}, "mean_difference": 3.4, "mean_absolute_difference_as_percent_of_the_mean_size": 91.9, "mean_absolute_difference_in_changes_between_members_as_percent_of_their_mean_size": 5.4}, "r²SCAN-D4 against ωB97M-V": {"on_each_member's_sign": {"agree": 2, "disagree": 0}, "on_each_pair's_order": {"agree": 1, "disagree": 0}, "mean_difference": 1.9, "mean_absolute_difference_as_percent_of_the_mean_size": 51.4, "mean_absolute_difference_in_changes_between_members_as_percent_of_their_mean_size": 5.4}, "LC-ωPBE-D3(BJ) against ωB97M-V": {"on_each_member's_sign": {"agree": 2, "disagree": 0}, "on_each_pair's_order": {"agree": 1, "disagree": 0}, "mean_difference": 3.35, "mean_absolute_difference_as_percent_of_the_mean_size": 90.5, "mean_absolute_difference_in_changes_between_members_as_percent_of_their_mean_size": 1.4}}}, {"quantity": "the product's shortest bond from the centre to that ligand, in Å", "methods_and_checks": ["B3LYP-D4 in C-PCM water, with no outer waters. Each species' form was chosen by ωB97M-V, allowing for outer waters, and so needn't be its lowest without them, or in another method."], "members": [{"member": "n = 1", "note": "In [Sn(SO₄)(OH)₂(H₂O)₃].", "B3LYP-D4": 2.079}, {"member": "n = 2", "note": "In [Sn(HSO₄)(SO₄)(OH)(H₂O)₃].", "B3LYP-D4": 2.051}]}]}